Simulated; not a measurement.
{"material": "amorphous Sn₀.₆Sc₀.₄O₁.₈ on 4H-SiC", "family": "amorphous insulators on GaN and silicon carbide", "design": {"channel": "4H-SiC", "host": "Sn", "guest": "Sc", "share": 0.4, "nitrogen": 0}, "what": "one cell of amorphous Sn₀.₆Sc₀.₄O₁.₈", "formula": "Sc16Sn24O72", "method": "Quenched from the melt with the learned potential PET-MAD, which also gave the vibrations, and relaxed with its cell in r²SCAN (our DFT code). The gap with vibrations is from one snapshot, so its difference from the gap at rest is noisy. A gap is at Γ. It passes over one filled level for every 20 anions, and up to as many empty ones that are spread over fewer than ten atoms. The optical permittivity is from r²SCAN in VASP.", "check_against_measurements": {"summary": "Barriers for holes were compared with 18 photoemission values from three groups, mostly of simple oxides on GaN. A change of insulator within one group's values was 0.63 eV off, against 1.03 eV for predicting no change, but among the metal oxides alone it was hardly better than predicting no change. Barriers for electrons failed the same check (1.6 eV off, no better than no change), and oxynitrides, the interface's own dipole and the other properties are unchecked.", "properties": {"barrier for holes": {"bar": "missed, with an error in a change of 0.63 eV, where 0.5 was allowed and predicting no change gives 1.03", "least_change_taken_as_resolved": "0.65 eV"}}, "failed": {"barrier for electrons": "an error in a change of 1.63 eV, against a bar of 0.50 and 1.60 for predicting no change"}}, "known_limit": "Against 12 measured cases on GaN and SiC, ten of this method's conduction edges were within about 0.8 eV, as often high as low. MgO's was about 3 eV too low, and that of an oxide of Al and Ti 1.5 eV too high. So a change in the barrier for electrons between insulators was no better than predicting none.", "caveats": ["By our own rule, a cell is partly crystallised if its cations' strongest Bragg peak is over half a perfect crystal's. Glassy ones have 0.15 to 0.4 of it, and some lie between.", "The hybrid's gaps of these glasses can miss those of real films by about 2 eV either way. Silica's is 9.9 eV against a measured 8.9 (Afanas'ev and Stesmans, 2000), and MgO's barriers on GaN are 2.3 eV for holes and 0.1 for electrons, against a measured 1.2 and 2.8 (Supardan and colleagues, 2019)."], "quench_ps": 14.1, "partly_crystallised": false, "density_g_cm3": 5.424, "optical_permittivity_zz": 4.119, "gap_ev": {"r2scan": 2.478, "hse06": 3.499, "dielectric_dependent_pbe0": 4.171, "dielectric_dependent_pbe0_with_vibrations": 3.881}, "cations": {"Sc": {"anions_around": 6.062, "median_bond_angstrom": 2.103}, "Sn": {"anions_around": 5.583, "median_bond_angstrom": 2.053}}, "largest_force_left_ev_angstrom": 0.031, "structure_from_learned_potential": {"lattice_angstrom": [[11.329, 0.0, 0.0], [0.0, 11.329, 0.0], [0.0, 0.0, 11.329]], "sites_fractional": [["Sn", 0.8088, 0.5025, 0.5244], ["Sc", 0.5026, 0.1891, 0.853], ["O", 0.2126, 0.1344, 0.2023], ["Sn", 0.3034, 0.555, 0.4764], ["O", 0.4749, 0.8137, 0.0606], ["O", 0.6548, 0.1133, 0.2783], ["Sn", 0.2627, 0.2689, 0.5066], ["Sn", 0.8366, 0.7564, 0.3071], ["Sn", 0.5534, 0.9621, 0.6574], ["O", 0.9565, 0.4163, 0.9796], ["Sn", 0.4892, 0.5068, 0.9264], ["O", 0.2313, 0.9787, 0.8116], ["O", 0.7154, 0.6367, 0.5925], ["O", 0.1011, 0.8108, 0.935], ["O", 0.8157, 0.2538, 0.8951], ["O", 0.0785, 0.3648, 0.7852], ["O", 0.5618, 0.5914, 0.785], ["O", 0.5945, 0.3585, 0.9074], ["O", 0.7895, 0.476, 0.7959], ["Sn", 0.4464, 0.3471, 0.2901], ["O", 0.6124, 0.3522, 0.3529], ["O", 0.8471, 0.8604, 0.9914], ["O", 0.1137, 0.8835, 0.5882], ["Sn", 0.3983, 0.6867, 0.1749], ["O", 0.2654, 0.677, 0.6021], ["Sn", 0.8207, 0.9054, 0.8088], ["O", 0.98, 0.7458, 0.1915], ["O", 0.5801, 0.2158, 0.6907], ["O", 0.4825, 0.0113, 0.8054], ["O", 0.2438, 0.7747, 0.1541], ["O", 0.5386, 0.791, 0.6129], ["Sn", 0.2325, 0.6603, 0.9018], ["Sn", 0.216, 0.0297, 0.6464], ["Sc", 0.6081, 0.2471, 0.5121], ["O", 0.3397, 0.5207, 0.8159], ["O", 0.1049, 0.1723, 0.9422], ["Sn", 0.9798, 0.2077, 0.8138], ["Sn", 0.6504, 0.5551, 0.2063], ["O", 0.7519, 0.7018, 0.1614], ["Sc", 0.2595, 0.3572, 0.7666], ["Sc", 0.1342, 0.7087, 0.2906], ["Sn", 0.7327, 0.6513, 0.772], ["O", 0.5463, 0.6923, 0.284], ["O", 0.0808, 0.5394, 0.2334], ["O", 0.2951, 0.4204, 0.5973], ["O", 0.3596, 0.5953, 0.0243], ["Sc", 0.4218, 0.6702, 0.6926], ["O", 0.1035, 0.5954, 0.0049], ["O", 0.3591, 0.273, 0.8863], ["Sn", 0.0921, 0.4361, 0.0897], ["Sc", 0.404, 0.0457, 0.4327], ["O", 0.4643, 0.0884, 0.0031], ["O", 0.2419, 0.3615, 0.0698], ["O", 0.2354, 0.0935, 0.4692], ["Sc", 0.9484, 0.1827, 0.5331], ["Sc", 0.8373, 0.0005, 0.1157], ["O", 0.7164, 0.0023, 0.7115], ["Sc", 0.2954, 0.1978, 0.0455], ["Sn", 0.742, 0.0137, 0.4112], ["O", 0.8752, 0.7617, 0.7274], ["Sc", 0.7675, 0.2788, 0.2842], ["O", 0.943, 0.0267, 0.8554], ["O", 0.0594, 0.1225, 0.6637], ["O", 0.8838, 0.4018, 0.399], ["O", 0.4331, 0.2281, 0.4404], ["O", 0.7019, 0.8332, 0.412], ["O", 0.8636, 0.1684, 0.1713], ["O", 0.1214, 0.5761, 0.4549], ["O", 0.4807, 0.4921, 0.1955], ["O", 0.1082, 0.6235, 0.7725], ["Sn", 0.5973, 0.6985, 0.4656], ["Sc", 0.2474, 0.9513, 0.201], ["O", 0.2847, 0.2026, 0.6713], ["O", 0.8709, 0.6235, 0.9202], ["O", 0.3814, 0.9691, 0.5891], ["O", 0.089, 0.3048, 0.4855], ["O", 0.0098, 0.1006, 0.3749], ["Sn", 0.5341, 0.0608, 0.1605], ["O", 0.5846, 0.0446, 0.4992], ["Sc", 0.7208, 0.3121, 0.7438], ["Sc", 0.7765, 0.4048, 0.9811], ["O", 0.1503, 0.8864, 0.3335], ["Sc", 0.6499, 0.7885, 0.0317], ["O", 0.9698, 0.7559, 0.428], ["Sc", 0.0816, 0.6927, 0.605], ["O", 0.7475, 0.413, 0.1591], ["O", 0.9485, 0.5459, 0.6263], ["O", 0.0253, 0.9968, 0.1066], ["O", 0.4165, 0.9771, 0.267], ["Sn", 0.0224, 0.9325, 0.443], ["O", 0.8758, 0.2592, 0.6751], ["O", 0.6928, 0.3875, 0.5819], ["Sn", 0.9693, 0.7288, 0.0196], ["O", 0.3543, 0.7657, 0.8318], ["O", 0.3058, 0.6495, 0.3264], ["O", 0.4751, 0.5831, 0.5205], ["O", 0.7747, 0.191, 0.4491], ["Sn", 0.0574, 0.4301, 0.3687], ["O", 0.7415, 0.5986, 0.3725], ["O", 0.2902, 0.3976, 0.3665], ["Sc", 0.3858, 0.9233, 0.9216], ["O", 0.4413, 0.2223, 0.1724], ["O", 0.2622, 0.9959, 0.0293], ["Sn", 0.04, 0.1471, 0.2087], ["O", 0.6705, 0.7994, 0.8535], ["O", 0.6648, 0.9613, 0.0899], ["O", 0.8516, 0.937, 0.2826], ["Sn", 0.9746, 0.5091, 0.8099], ["O", 0.0343, 0.3229, 0.2225], ["O", 0.6191, 0.5869, 0.0244], ["Sn", 0.1055, 0.9914, 0.9392], ["O", 0.8791, 0.9963, 0.5263]]}, "structure_after_r2scan": {"lattice_angstrom": [[11.166, 0.07, -0.045], [0.07, 11.341, 0.069], [-0.045, 0.069, 11.412]], "sites_fractional": [["Sn", 0.8116, 0.5002, 0.5247], ["Sc", 0.5004, 0.1869, 0.8502], ["O", 0.2137, 0.1321, 0.2028], ["Sn", 0.3036, 0.5538, 0.4769], ["O", 0.4754, 0.8104, 0.0604], ["O", 0.6535, 0.1114, 0.2786], ["Sn", 0.2642, 0.2671, 0.5096], ["Sn", 0.836, 0.7573, 0.3062], ["Sn", 0.5548, 0.9614, 0.6582], ["O", 0.9547, 0.42, 0.9817], ["Sn", 0.491, 0.5092, 0.9245], ["O", 0.2318, 0.9801, 0.814], ["O", 0.7171, 0.635, 0.591], ["O", 0.1039, 0.8117, 0.9354], ["O", 0.8154, 0.2539, 0.8932], ["O", 0.078, 0.365, 0.7878], ["O", 0.563, 0.5941, 0.7848], ["O", 0.5941, 0.3586, 0.9057], ["O", 0.7893, 0.4788, 0.7979], ["Sn", 0.4414, 0.3462, 0.2866], ["O", 0.6098, 0.3522, 0.3512], ["O", 0.8479, 0.8615, 0.991], ["O", 0.1134, 0.8839, 0.59], ["Sn", 0.3975, 0.6832, 0.1745], ["O", 0.2633, 0.6756, 0.6], ["Sn", 0.8225, 0.9058, 0.8087], ["O", 0.9801, 0.7485, 0.1903], ["O", 0.5772, 0.2193, 0.6901], ["O", 0.4849, 0.0105, 0.8055], ["O", 0.2411, 0.7724, 0.1559], ["O", 0.5422, 0.7914, 0.6124], ["Sn", 0.2329, 0.6611, 0.8998], ["Sn", 0.216, 0.029, 0.6486], ["Sc", 0.607, 0.2479, 0.5125], ["O", 0.3397, 0.5212, 0.8152], ["O", 0.1046, 0.1731, 0.9438], ["Sn", 0.9791, 0.2076, 0.8129], ["Sn", 0.6516, 0.5543, 0.2078], ["O", 0.7521, 0.7007, 0.1617], ["Sc", 0.2604, 0.3586, 0.7648], ["Sc", 0.1321, 0.7075, 0.293], ["Sn", 0.734, 0.6552, 0.7682], ["O", 0.5457, 0.6913, 0.2848], ["O", 0.0758, 0.5395, 0.2332], ["O", 0.2997, 0.4187, 0.5959], ["O", 0.3611, 0.5975, 0.0216], ["Sc", 0.4215, 0.6734, 0.6907], ["O", 0.1061, 0.5945, 0.0057], ["O", 0.3561, 0.2737, 0.8877], ["Sn", 0.0913, 0.4365, 0.0923], ["Sc", 0.4024, 0.0434, 0.4319], ["O", 0.4653, 0.0894, 0.0027], ["O", 0.2447, 0.3619, 0.0786], ["O", 0.2331, 0.0935, 0.4726], ["Sc", 0.9466, 0.1841, 0.5336], ["Sc", 0.8383, 0.9997, 0.1158], ["O", 0.7173, 0.0063, 0.713], ["Sc", 0.2946, 0.1979, 0.0449], ["Sn", 0.7409, 0.0133, 0.4106], ["O", 0.8744, 0.7666, 0.7202], ["Sc", 0.7675, 0.2783, 0.2848], ["O", 0.9431, 0.0275, 0.8567], ["O", 0.0578, 0.1226, 0.666], ["O", 0.8847, 0.399, 0.4005], ["O", 0.4314, 0.2259, 0.4377], ["O", 0.7004, 0.8334, 0.4093], ["O", 0.8615, 0.1681, 0.1691], ["O", 0.119, 0.5738, 0.4543], ["O", 0.4793, 0.4934, 0.1962], ["O", 0.1081, 0.624, 0.773], ["Sn", 0.5988, 0.6986, 0.4652], ["Sc", 0.2447, 0.9482, 0.1995], ["O", 0.2868, 0.2014, 0.6736], ["O", 0.8745, 0.6313, 0.9144], ["O", 0.3818, 0.9681, 0.5905], ["O", 0.0888, 0.3044, 0.4886], ["O", 0.008, 0.1017, 0.3751], ["Sn", 0.5331, 0.0594, 0.1607], ["O", 0.5842, 0.0437, 0.5], ["Sc", 0.7173, 0.3174, 0.7435], ["Sc", 0.7733, 0.4019, 0.9825], ["O", 0.1529, 0.8848, 0.3361], ["Sc", 0.6523, 0.7877, 0.03], ["O", 0.9711, 0.757, 0.4266], ["Sc", 0.0784, 0.6921, 0.6048], ["O", 0.7486, 0.4125, 0.1603], ["O", 0.9497, 0.5457, 0.6284], ["O", 0.0286, 0.9962, 0.1083], ["O", 0.4163, 0.9757, 0.2671], ["Sn", 0.024, 0.9334, 0.4434], ["O", 0.8743, 0.2624, 0.6741], ["O", 0.6909, 0.3891, 0.5797], ["Sn", 0.9727, 0.7289, 0.0198], ["O", 0.3543, 0.7667, 0.8292], ["O", 0.3053, 0.6449, 0.3256], ["O", 0.4759, 0.5859, 0.5209], ["O", 0.773, 0.191, 0.4484], ["Sn", 0.0601, 0.4277, 0.3677], ["O", 0.7451, 0.5982, 0.3723], ["O", 0.2847, 0.3962, 0.3661], ["Sc", 0.3876, 0.9223, 0.9208], ["O", 0.4427, 0.2225, 0.1704], ["O", 0.2652, 0.9947, 0.0302], ["Sn", 0.0393, 0.1468, 0.21], ["O", 0.6707, 0.801, 0.8517], ["O", 0.6642, 0.9595, 0.0906], ["O", 0.852, 0.9371, 0.283], ["Sn", 0.9746, 0.5103, 0.8119], ["O", 0.0333, 0.3223, 0.2237], ["O", 0.6234, 0.5821, 0.0242], ["Sn", 0.1062, 0.9925, 0.9411], ["O", 0.8783, 0.9952, 0.5256]]}, "run_times": ["r²SCAN and HSE06 on the channel's crystal in our DFT code (8 atoms): 8 s on 16 vCPUs (Intel Xeon).", "melt, quench and vibrations of the glass with PET-MAD, 6 runs (112 atoms): 2,767 to 2,899 s each on 4 vCPUs (AMD EPYC).", "r²SCAN relaxation of the glass in our DFT code, 6 runs (112 atoms): 122 to 1,559 s each on 16 vCPUs (AMD EPYC, Intel Xeon).", "levels of the glass in our DFT code, once with HSE06 and twice with dielectric-dependent PBE0, 6 runs (112 atoms): 342 to 696 s each on 16 vCPUs (AMD EPYC, Intel Xeon).", "melt and quench of the insulator on the channel with PET-MAD, 10 runs (278 atoms): 900 to 1,630 s each on 16 vCPUs (AMD EPYC, Intel Xeon).", "r²SCAN relaxation of the stack in our DFT code, 10 runs (374 atoms): 197 to 1,348 s each on 16 vCPUs (Intel Xeon)."]}